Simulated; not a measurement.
{"film": "borophosphosilicate glass with three B and two P to 14 Si", "guest": "Pd", "charge": "+1", "method": "Plane-wave PAW DFT in our DFT code, at Γ, in fixed periodic cells with one added atom of the guest. Many starts were proposed by a learned potential, and r²SCAN found every structure here, with a cutoff of 330 eV, coarse grids and a held total spin. Energies are single points at those structures, with a free spin and the program's search for lower electronic states, in r²SCAN, r²SCAN+rVV10 and PBEsol at 570 eV, and in HSE06 and DD-PBE0 at 510 eV. (The cutoffs are smooth, and the program's warnings quote their upper ends, 10% higher.) Another method may prefer another site, spin or path than r²SCAN's. DD-PBE0 is PBE0 with 1/ε∞ of exact exchange, here 0.46. A full shell with a wide gap was tested for a magnetic state only in r²SCAN. There is no spin–orbit coupling, and no thermal or zero-point term. A cell's highest filled and lowest empty Kohn–Sham levels are given where they lie at the guest, shifted for its images, which can put them outside the gap.", "cells": "The film is modelled by 5 periodic cells, with no surface, which were chosen from 12 for a low energy and a wide gap. Each was built from chosen groups, with no dangling bond, by Wooten, Winer and Weaire's bond switching on our own rough springs, at a chosen 2.18 g/cm³, so its chemistry is assumed, and a deposited film has more defects. The learned potential PET-MAD-S 1.6 then relaxed each, with or without a brief anneal, and kept whichever of 40 or more local disturbances lowered it, and r²SCAN+rVV10 relaxed it to zero stress. This record uses 2 of them.", "check_against_measurements": "This film and charge haven't been checked. In the method's main check, which it missed, singly charged ions' barriers in SiO₂ and As₂Se₃ were about a quarter too low. Six looser comparisons were from 56% too low to 31% too high, and four disputed or doubtful measurements were missed by factors of 2 to 9.", "known_errors": "Cells' barriers scatter by a median 21% of their mean. A missed chain leaves a barrier too high, and a missed site too low. Searched twice as hard from another seed, 11 barriers under 2.8 eV moved by a mean of 7% (37% at worst). Higher ones are usually too high: 11 moved by a mean of 12% (39% at worst), mostly downwards. The RPA, at r²SCAN's structures, differed from 113 full shells' barriers by a mean of 4%, and VASP's r²SCAN from 14 barriers by 1%. In cells four times as large, 9 barriers at charge +1 moved by a mean of 1.4%, and 3 other saddles weren't found again. Real films have rarer and deeper traps, and other defects, than a few small cells do.", "film_alone": {"atoms_in_a_cell": {"Si": 28, "B": 6, "P": 4, "O": 75}, "density_g_per_cm3": 2.26, "r²SCAN_permittivity_at_Γ_as_a_median_of_three_cells": {"static": 3.95, "optical": 2.19}, "gap_at_Γ_eV": {"r²SCAN": 5.89, "r²SCAN+rVV10": 5.76, "PBEsol": 5.25, "HSE06": 7.01, "DD-PBE0": 9.91}}, "definitions": "A cell's barrier is the highest top on the lowest chain of hops found that takes the guest from its lowest site to a site at least 10 Å away, and counts from the lowest site. The search, in r²SCAN, pulled the guest from the low sites in many directions, ran elastic bands between some of them, converged the saddles that mattered, and relaxed to both sides of each. The other methods were run only at the first site and r²SCAN's one or two highest tops, so they can miss their own highest. It's that atom's own barrier, with no field and no other defect. The charge is the whole cell's, and the barrier has no correction for its images. The film's strain energy is that of its atoms as they stand, with the guest taken away, over the untouched film. Its lasting change compares the last site with the first, each emptied and relaxed. Two of the film's atoms count as bonded up to 0.33 Å over their covalent radii's sum, unless both are Si, Ge, B or P and they share two or more N, O or C neighbours. A bond is listed as broken or made only if their distance also changes by over 0.5 Å, and a metal's contacts with metals, Si or Ge aren't listed.", "this_charge's_mean_energy_over_the_stablest_at_mid-gap_eV": {"r²SCAN": 0.0, "HSE06": 0.0}, "mean_barrier_eV": {"r²SCAN": 1.49, "r²SCAN+rVV10": 1.47, "PBEsol": 1.39, "HSE06": 1.55, "DD-PBE0": 1.69}, "methods_spread_percent_of_r²SCAN's": 20, "methods_agree_on_the_cells'_order": false, "rates": {"about": "log₁₀ of the rate a second of such a move, from each method's mean barrier, with an assumed prefactor of 10¹³ a second, no field, and the film and the charge unchanged. An error of 0.2 eV is 1.5 powers of ten at 400 °C.", "100 °C": {"r²SCAN": -7.1, "r²SCAN+rVV10": -6.9, "PBEsol": -5.8, "HSE06": -7.9, "DD-PBE0": -9.8, "r²SCAN's_slowest_and_fastest_cells": [-7.2, -7.1]}, "400 °C": {"r²SCAN": 1.8, "r²SCAN+rVV10": 2.0, "PBEsol": 2.6, "HSE06": 1.4, "DD-PBE0": 0.3, "r²SCAN's_slowest_and_fastest_cells": [1.8, 1.9]}}, "by_cell": {"cell 1": {"search": "167 pulls and 12 bands met 64 sites and 20 converged saddles, in 8,523 force calls, of which the last 4,027 gained little or nothing.", "barrier_eV": {"r²SCAN": 1.49, "r²SCAN+rVV10": 1.49, "PBEsol": 1.47, "HSE06": 1.46, "DD-PBE0": 1.65}, "r²SCAN": {"lowest_site": {"film's_bonds_changed": "none", "neighbours_Å": "O 2.10, O 2.10, O 2.51", "guest's_Bader_charge_e": 0.73, "cell's_moment_μB": 1.0, "guest's_Hirshfeld_moment_μB": 0.86, "highest_filled_level": {"over_the_film's_valence_edge_eV": 1.12, "share_on_the_guest": 0.93}, "lowest_empty_level": {"over_the_film's_valence_edge_eV": 2.65, "share_on_the_guest": 0.81}, "film's_strain_energy_eV": 0.31, "atoms_within_3.6_Å_of_the_guest_xyz": "O -0.50 1.45 -1.43; O 0.43 -1.64 1.24; O -1.86 -1.42 -0.91; O 2.77 1.02 -0.12; O 0.33 -1.87 -2.32; Si -1.26 -1.68 -2.40; O 2.60 -1.40 -1.22; P 0.22 -3.10 1.14; Si -2.44 -2.57 0.11; P -1.04 2.56 -2.23; O 0.64 1.78 3.01"}, "highest_top": {"distance_from_the_lowest_site_Å": 4.4, "film's_bonds_changed_since_then": "none", "neighbours_Å": "O 2.22, O 2.33", "guest's_Bader_charge_e": 0.72, "cell's_moment_μB": 1.0, "guest's_Hirshfeld_moment_μB": 0.86, "highest_filled_level": {"over_the_film's_valence_edge_eV": 0.23, "share_on_the_guest": 0.93}, "lowest_empty_level": {"over_the_film's_valence_edge_eV": 1.65, "share_on_the_guest": 0.84}, "film's_strain_energy_eV": 0.8, "atoms_within_3.6_Å_of_the_guest_xyz": "O -1.86 -0.86 0.86; O 0.02 0.90 2.15; P -2.84 0.25 0.66; O -1.14 -0.25 -2.72; O -2.82 0.71 -0.83; O -2.47 1.50 1.52; O 2.08 2.00 -1.52; Si 1.21 0.21 3.07; Si -1.35 1.58 2.74; O 0.46 -3.41 -0.60; Si -2.71 -0.14 -2.26; O 2.58 0.62 2.32; O 1.00 -1.38 3.10; O 2.50 -2.17 -1.37"}, "hops": [{"top_eV": 1.32, "neighbours_at_the_top_Å": "O 2.08, O 2.54, O 2.60", "next_site_eV": 1.11, "neighbours_there_Å": "O 2.08, O 2.23", "guest_moves_Å": 2.9, "film's_largest_move_Å": 0.3}, {"top_eV": 1.49, "neighbours_at_the_top_Å": "O 2.22, O 2.33", "next_site_eV": 0.89, "neighbours_there_Å": "O 2.10, O 2.32, O 2.58", "guest_moves_Å": 4.1, "film's_largest_move_Å": 0.4, "lesser_sites_passed": 3}, {"top_eV": 1.3, "neighbours_at_the_top_Å": "O 2.04, B 2.37, O 2.46, O 2.47, O 2.60", "next_site_eV": 1.13, "neighbours_there_Å": "O 2.01, O 2.20, O 2.59, B 2.70", "guest_moves_Å": 2.3, "film's_largest_move_Å": 1.0, "lesser_sites_passed": 1}, {"top_eV": 1.36, "neighbours_at_the_top_Å": "O 2.05, O 2.43, O 2.54, Si 2.74", "next_site_eV": 0.66, "neighbours_there_Å": "O 2.14, O 2.34, O 2.38, O 2.40", "guest_moves_Å": 2.6, "film's_largest_move_Å": 0.5, "lesser_sites_passed": 1}, {"top_eV": 1.16, "neighbours_at_the_top_Å": "O 2.12, O 2.24, O 2.41, O 2.42, Si 2.60", "next_site_eV": 0.8, "neighbours_there_Å": "O 2.22, O 2.22, O 2.27, O 2.39", "guest_moves_Å": 3.0, "film's_largest_move_Å": 0.7, "lesser_sites_passed": 1}], "film's_bonds_changed_at_the_end": "none", "lasting_change_in_the_film_eV": 0.0}}, "cell 2": {"search": "251 pulls and 7 bands met 71 sites and 23 converged saddles, in 9,641 force calls, of which the last 3,883 gained little or nothing.", "barrier_eV": {"r²SCAN": 1.49, "r²SCAN+rVV10": 1.45, "PBEsol": 1.3, "HSE06": 1.64, "DD-PBE0": 1.73}, "r²SCAN": {"lowest_site": {"film's_bonds_changed": "none", "neighbours_Å": "O 2.15, O 2.25, O 2.29", "guest's_Bader_charge_e": 0.7, "cell's_moment_μB": 1.0, "guest's_Hirshfeld_moment_μB": 0.84, "highest_filled_level": {"over_the_film's_valence_edge_eV": 0.9, "share_on_the_guest": 0.91}, "lowest_empty_level": {"over_the_film's_valence_edge_eV": 2.52, "share_on_the_guest": 0.81}, "film's_strain_energy_eV": 0.39, "atoms_within_3.6_Å_of_the_guest_xyz": "O 0.70 1.94 -0.61; O 0.09 -1.08 -1.97; O -1.57 -1.38 0.93; O 0.07 0.31 2.87; Si -2.72 -0.18 0.98; O -2.21 1.04 1.91; O -3.05 0.29 -0.51; P 1.44 2.05 -1.89; O 2.35 0.80 -2.05; O -1.82 1.12 -2.69; Si -1.03 1.52 2.91; O 1.71 -1.69 2.48; Si -1.92 -2.92 0.49; P 0.84 -2.00 -2.85"}, "highest_top": {"distance_from_the_lowest_site_Å": 7.0, "film's_bonds_changed_since_then": "none", "neighbours_Å": "O 2.19, O 2.20, O 2.40, O 2.50", "guest's_Bader_charge_e": 0.63, "cell's_moment_μB": 1.0, "guest's_Hirshfeld_moment_μB": 0.8, "highest_filled_level": {"over_the_film's_valence_edge_eV": 0.06, "share_on_the_guest": 0.85}, "lowest_empty_level": {"over_the_film's_valence_edge_eV": 1.72, "share_on_the_guest": 0.77}, "film's_strain_energy_eV": 0.6, "atoms_within_3.6_Å_of_the_guest_xyz": "O 1.03 1.87 0.48; O -1.98 0.94 0.09; O 1.74 -1.34 0.96; O 0.50 -2.10 -1.27; Si 1.97 -1.76 -0.61; P 0.83 1.90 1.95; O -0.27 -1.26 2.64; Si 1.30 -0.94 2.47; O 2.55 -0.51 -1.43; O -1.51 0.86 -2.44; Si -2.10 1.40 1.67; O -0.68 1.82 2.35; Si -2.19 1.77 -1.32; O -1.41 -2.80 0.22; O 0.88 -0.08 -3.04; O 1.53 0.70 2.68; B 2.08 0.23 -2.49; P -0.69 -3.12 -1.01; O -1.33 3.13 -1.12; O -2.57 0.11 2.50"}, "hops": [{"top_eV": 1.14, "neighbours_at_the_top_Å": "O 2.08, O 2.27", "next_site_eV": 0.86, "neighbours_there_Å": "O 2.07, O 2.25", "guest_moves_Å": 4.8, "film's_largest_move_Å": 0.3, "lesser_sites_passed": 2}, {"top_eV": 1.03, "neighbours_at_the_top_Å": "O 2.05, O 2.55, O 2.61, O 2.63", "next_site_eV": 0.82, "neighbours_there_Å": "O 2.10, O 2.29, O 2.36, O 2.38", "guest_moves_Å": 1.3, "film's_largest_move_Å": 0.4}, {"top_eV": 1.49, "neighbours_at_the_top_Å": "O 2.19, O 2.20, O 2.40, O 2.50", "next_site_eV": 1.25, "neighbours_there_Å": "O 2.21, O 2.26, O 2.29, O 2.40", "guest_moves_Å": 3.9, "film's_largest_move_Å": 1.0, "lesser_sites_passed": 2}, {"top_eV": 1.43, "neighbours_at_the_top_Å": "O 2.23, O 2.29, O 2.29, O 2.42", "next_site_eV": 0.63, "neighbours_there_Å": "O 2.09, O 2.22, O 2.43", "guest_moves_Å": 2.3, "film's_largest_move_Å": 1.0, "lesser_sites_passed": 4}, {"top_eV": 0.96, "neighbours_at_the_top_Å": "O 2.06, O 2.19, O 2.31, O 2.38", "next_site_eV": 0.81, "neighbours_there_Å": "O 2.01, O 2.21, O 2.50, O 2.58", "guest_moves_Å": 2.6, "film's_largest_move_Å": 0.6, "lesser_sites_passed": 1}], "film's_bonds_changed_at_the_end": "none", "lasting_change_in_the_film_eV": 0.0}}}, "run_times": ["further relaxations at one charge, in r²SCAN at the searches' cutoff, in our DFT code, 2 runs (114 atoms): 167 to 169 s each on one H100.", "a stretch of the search for hops, in r²SCAN at the searches' cutoff, in our DFT code, 2 runs (114 atoms): 2,055 to 2,288 s each on one H100.", "bands that could complete a lower chain, in r²SCAN at the searches' cutoff, in our DFT code (114 atoms): 99 s on one H100.", "single points in r²SCAN, with the search for lower states, in our DFT code, 6 runs (113 to 114 atoms): 172 to 704 s each on 8 vCPUs (AMD EPYC 9755).", "single points in r²SCAN, then r²SCAN+rVV10, then PBEsol, with the search for lower states, in our DFT code, 6 runs (114 atoms): 206 to 321 s each on 8 vCPUs (AMD EPYC 9755).", "single points in HSE06, then DD-PBE0, with the search for lower states, in our DFT code, 6 runs (114 atoms): 29 to 38 s each on one H100.", "relaxations of the film with the guest taken out, in r²SCAN at the searches' cutoff, in our DFT code, 2 runs (113 atoms): 298 to 331 s each on 4 vCPUs (AMD EPYC 9755)."]}